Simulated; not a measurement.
{"formula": "TmWO4Cl", "space_group": "P-1", "property": "refractive index and optical absorption", "method": {"name": "r²SCAN by independent particles, moved to HSE06's gap, without excitons, local fields, phonons or spin–orbit coupling", "program": "our DFT code"}, "notes": ["If p, d or f levels of W form a band edge, spin–orbit coupling mixes them, which can brighten a weak or forbidden transition, though not one that parity forbids, and can shrink the spread between polarisations. The 4f electrons of Tm are held in the core, so every transition from or to them is missing, and the real crystal can absorb light below these onsets.", "The onsets share the error of HSE06's gap. In our tests on 35 oxides of early transition metals to which it gave over 4 eV, HSE06's gap was always wider than the measured one, mostly an edge of absorption, by 1.0 eV on average.", "Coordinates of k are in the reciprocal axes of the conventional cell.", "The remaining notes are on the crystal's structure and ground state.", "Tm is calculated as trivalent, with its 4f electrons held in the core, so their moment and levels are left out. Its PAW file is pslibrary's, regenerated with an added f projector that was set by agreement with VASP.", "Tm's empty 4f level may really lie below the conduction band, and narrow the gap.", "The gap in r²SCAN is usually too narrow, unless a real 4f level lies inside it.", "The ground state's values with spin–orbit coupling are our DFT code's without it, plus the changes that VASP finds in r²SCAN, since our DFT code can't add it with our PAW files that hold 4f electrons in the core."], "caution": "Some of these results are doubtful; see the notes after them.", "structure": {"cell": {"a": 5.904, "b": 6.513, "c": 6.859, "alpha": 73.71, "beta": 76.99, "gamma": 70.55}, "sites": [["Tm", "2i", 0.2419, 0.2024, 0.3687], ["W", "2i", 0.3817, 0.3553, 0.7646], ["O", "2i", 0.092, 0.5194, 0.6991], ["O", "2i", 0.3581, 0.2526, 0.0321], ["O", "2i", 0.4195, 0.4752, 0.3108], ["O", "2i", 0.4759, 0.1288, 0.631], ["Cl", "2i", -0.0005, 0.031, 0.7303]], "relaxed_in": "r²SCAN", "starting_structure": "a calculated one from the Materials Project"}, "values": {"refractive_index_at_long_wavelengths": 1.9, "electronic_permittivity": 3.61, "refractive_index_at_589_nm": 1.93, "refractive_index_at_589_nm_by_polarisation": {"at 47° from b": 1.89, "at 24° from c": 1.95, "at 47° from a": 1.96}, "birefringence_at_long_wavelengths": 0.069, "birefringence_at_589_nm": 0.074, "abbe_number": 36, "onset_of_direct_absorption_at_1_per_μm_eV": 5.18, "onset_above_band_gap_eV": 0.45, "onset_of_direct_absorption_at_10_per_μm_eV": 5.74, "direct_absorption_at_589_nm_per_μm": 0, "efficiency_of_an_ideal_solar_cell_0.5_μm_thick_by_direct_absorption_percent": 0.0}, "ground_state": {"method": "r²SCAN", "program": "our DFT code", "energy_above_hull_meV_per_atom": 0, "magnetic_order_without_4f_moments": "none"}, "notes_on_the_results": {"notes": ["Every transition is moved up by 0.90 eV, which makes the least direct gap 5.01 eV, as in HSE06. The band gap in HSE06 is 4.73 eV, and without phonons nothing is absorbed between the two.", "The transition across r²SCAN's least direct gap, at a point near k = (0.18, −0.23, 0.02), is weak: its Kane energy 2|p|²/m is 0.04 eV, as a mean over polarisations. The first transition at that point whose mean Kane energy is 1 eV or more lies 1.53 eV higher.", "Some polarisation reaches 1 per μm at 5.09 eV, and at 5.29 eV all of them do, a spread of 0.20 eV. The first polarisation lies at 38° from c and the last at 53° from c, 59° apart.", "Up to 12 eV, the mean ε₂, smoothed, has peaks of 4.2 at 6.8 eV, 4.3 at 8.6 eV and 5.1 at 11.1 eV.", "Spin–orbit coupling, which is left out, narrows the least direct gap by an estimated 0.06 eV, and may move the onsets by as much."], "on_the_method": {"known_error": "We have no test with 4f electrons held in the core, and in our tests on 54 other crystals with direct gaps over 1.2 eV, it missed the refractive index measured below the gap by 3% on average."}}, "run_times": {"this_property": ["Our DFT code, HSE06 single point with band energies (14 atoms, 24 k-points, bands at 8 k-points): 2.9 min on 16 vCPUs (Intel Xeon).", "Our DFT code, r²SCAN single point with independent-particle optics, 2 runs (14 atoms, 80 k-points): 32 s (1 k-point for the optics, 47 empty bands) and 7.6 min (68 empty bands) on 4 vCPUs (AMD EPYC).", "Together these used 80 vCPU-minutes."]}}